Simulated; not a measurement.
{"formula": "LaCoRuO6", "space_group": "P312", "property": "orbital make-up of the electronic states", "method": {"name": "r²SCAN+U (U = 2.3 eV on Co), with Löwdin's projections of the states", "program": "our DFT code", "known_error": "In our tests on eleven compounds of Cr to Ni, VASP's U, which acts on other orbitals than our DFT code's, gave the d states 1 to 9 points more of the valence edge, in one made the lowest empty state another band's, and moved the d states' centre up by up to 0.4 eV and the anion's p down by up to 0.6 in the five where those were compared, while another choice of orbitals often changes a share by 10 to 60% of itself."}, "notes": ["Our DFT code projects the states on free atoms' orbitals, made orthogonal by Löwdin's method, and our own script averages over energy, so counts and shares are approximate.", "A shell's centre is the mean energy of the middle 80% of its filled states, over all its element's atoms, and its marks are the means around their 10% and 90% points. Its count includes its share of the bonds, so a formally empty shell has one too.", "What a shell has below the lowest energy that is counted, as in the 2s bands of N, O and F, is left out, so its count can be short.", "Energies are from the Fermi level, and states are counted down to −12 eV. A shell may have gaps between its marks, so its centre is a mean and needn't be a level. Weight in a distant band can pull a mark far out, and the centre too.", "The U lowers the filled states of the shell that it acts on and raises the empty ones, so these figures depend on its size.", "Densities of states are of both spins, and are converged to about 5%, except beside narrow peaks and in dips. Those at the Fermi level are averaged over about 0.1 eV, so beside a steep edge they take in its tail.", "The rest of the states lies in shells that aren't named, such as most elements' outer s, or in no orbital, as between the atoms. Most metals' empty p shells aren't projected on, so their neighbours' counts and shares take in part of that weight.", "The d shell of La is wide enough to take in part of the neighbours' states, so its weight in the filled states and at the Fermi level can be too high.", "The f shell of La is empty in the free atom, so its count is mixed in from other states, and its weight in the filled states and at the Fermi level depends much on the projection.", "The remaining notes are on the crystal's structure and ground state.", "r²SCAN+U can choose the wrong magnetic order, or give one to a crystal that really has none."], "caution": "The crystal's structure or ground state is in some doubt; see the notes after the results.", "structure": {"cell": {"a": 5.029, "c": 5.155}, "sites": [["La", "1a", 0, 0, 0], ["Co", "1d", "1/3", "2/3", 0.5], ["Ru", "1f", "2/3", "1/3", 0.5], ["O", "6l", 0.0047, 0.3802, 0.7054]], "relaxed_in": "r²SCAN+U (U = 2.3 eV on Co)", "starting_structure": "a calculated one from the Alexandria database"}, "values": {"filled_shells": {"La 5d": {"electrons_per_atom": 1.0, "centre_eV": -3.77, "lower_mark_eV": -6.3, "upper_mark_eV": -1.2}, "La 4f": {"electrons_per_atom": 0.2, "centre_eV": -2.6, "lower_mark_eV": -5.3, "upper_mark_eV": -0.7}, "Co 3d": {"electrons_per_atom": 7.1, "centre_eV": -2.68, "lower_mark_eV": -5.5, "upper_mark_eV": -0.8}, "Ru 4d": {"electrons_per_atom": 5.4, "centre_eV": -4.79, "lower_mark_eV": -6.5, "upper_mark_eV": -0.7}, "O 2p": {"electrons_per_atom": 4.8, "centre_eV": -3.38, "lower_mark_eV": -6.1, "upper_mark_eV": -1.2}}, "states_at_the_fermi_level_per_eV_per_atom": 0.42, "mean_states_per_eV_per_atom_in_ranges_from_the_fermi_level": {"−1.5 to 0 eV": 0.56, "−0.3 to 0 eV": 0.39, "0 to 0.3 eV": 0.34, "0 to 1.5 eV": 0.3}, "shares_at_the_fermi_level_percent": {"O 2p": 51, "Ru 4d": 31, "Co 3d": 12, "La 5d": 2, "La 4f": 1, "the rest": 3}, "states_at_the_fermi_level_per_eV_per_atom_of_its_element": {"La 5d": 0.071, "La 4f": 0.042, "Co 3d": 0.44, "Ru 4d": 1.14, "O 2p": 0.32}}, "ground_state": {"method": "r²SCAN+U", "program": "our DFT code", "energy_above_hull_meV_per_atom": 39, "magnetic_order": "ferromagnetic"}, "notes_on_the_results": {"notes": ["Within 1.5 eV of the Fermi level the density of states, per eV and atom and averaged over about 0.1 eV, is highest (1.03) at −0.95 eV. It stays above half of that from −1.18 to −0.73 eV. Unaveraged, it is under 0.002, as in a gap or a very light band, from about +0.43 to +0.68 eV.", "The remaining notes are on the crystal's structure and ground state.", "The Ru ions lie on a symmetry axis and, by a rough count from the net moment, may have their d level partly filled. Uniform strains that split it led to no clearly lower state, but no run started from a Jahn–Teller distortion that alternates from ion to ion. So r²SCAN+U could have missed a gap that needs such a distortion, or an order of the orbitals or charges.", "The crystal comes out as a metal with its U, which suits insulators: a U favours moments, and an order of charges or orbitals that would open a gap can be missed.", "The ground state leaves out spin–orbit coupling, which is strong on Ru, and can change or remove the moments, and with them the order and any gap."]}, "run_times": {"this_property": ["Our DFT code, r²SCAN+U single point with density of states (9 atoms, 448 k-points, 2,925-point k-mesh for the density of states, spin-polarised): 45 s on 16 vCPUs (AMD EPYC)."]}}